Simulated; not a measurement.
{"formula": "Ba6Fe8S15", "space_group": "I4/m", "property": "dielectric response", "method": {"name": "r²SCAN finite displacements for the vibrations and the Born charges, by forces and Berry phases, and PBEsol+U (U = 3.5 eV on Fe) perturbation theory for the electronic permittivity, at 0 K, in its magnetic order", "program": "dft", "known_error": "In our tests on magnetic insulators, nearly all with a U, PBEsol's electronic permittivity on its own structures was typically 17% above the measured one (17 crystals, whose mean errors ran from 5 to 40%), and in CrN, where it stood in as it does here, both permittivities were about 35% above those of one measured film."}, "notes": ["The indices and the reflectance, at normal incidence, hold well below the gap and above the vibrations, and the polarisability is by Clausius and Mossotti's relation. A single permittivity is a mean over directions, and the single index and the reflectance follow from the mean electronic permittivity. The principal indices are listed lowest first, and the birefringence is their spread.", "Tensors have x along a and y in the plane of a and b, and a Born tensor is that of the atom at its site's listed position, with a row for each direction of the field. An element's sites are numbered in the structure's order.", "The listed frequencies are harmonic, at Γ and transverse, with each degenerate set given once. Stability away from Γ wasn't calculated.", "The remaining notes are on the crystal's structure and ground state.", "r²SCAN's large moments can open a gap in a chalcogenide or pnictide of Fe, Co or Ni that is really a metal, as FeSe is, though a real gap may also be over twice as wide.", "r²SCAN can choose the wrong magnetic order, or give one to a crystal that really has none."], "caution": "Some of these results are doubtful; see the notes after them.", "values": {"static_permittivity": 27.3, "electronic_permittivity": 18.8, "ionic_permittivity": 8.55, "refractive_index": 4.34, "principal_refractive_indices": [3.171, 4.812, 4.812], "birefringence": 1.641, "reflectance_below_the_gap": 0.391, "electronic_polarisability_Å3_per_formula_unit": 138, "static_permittivity_tensor": [[31.0, 0, 0], [0, 31.0, 0], [0, 0, 20.1]], "electronic_permittivity_tensor": [[23.2, 0, 0], [0, 23.2, 0], [0, 0, 10.1]], "born_charges_e": [{"site": "Ba1", "mean": 3.37, "tensor": [[3.63, -0.25, 0], [0.25, 3.63, 0], [0, 0, 2.85]]}, {"site": "Ba2", "mean": 2.7, "tensor": [[2.88, -0.73, 0], [-1.08, 2.8, 0], [0, 0, 2.41]]}, {"site": "Fe", "mean": 1.69, "tensor": [[1.36, 0.39, -0.17], [0.19, 0.83, 0.69], [-0.44, -0.17, 2.87]]}, {"site": "S1", "mean": -2.73, "tensor": [[-2.71, -0.29, 0], [0.29, -2.71, 0], [0, 0, -2.76]]}, {"site": "S2", "mean": -1.48, "tensor": [[-0.27, 0.29, 0], [0.53, -1.21, 0], [0, 0, -2.97]]}, {"site": "S3", "mean": -2.11, "tensor": [[-2.73, -0.2, 0], [-0.42, -1.58, 0], [0, 0, -2.0]]}, {"site": "S4", "mean": -2.12, "tensor": [[-1.36, -0.34, 0.01], [-0.12, -2.28, 0.26], [1.34, -0.44, -2.7]]}], "infrared_active_frequencies_cm-1": [65, 71, 72, 84, 94, 95, 104, 116, 119, 150, 159, 169, 196, 204, 217, 254, 266, 289, 295, 318, 319, 369, 385], "permittivity_that_each_adds": [0.01, 0.62, 0.75, 0.44, 2.67, 0.3, 0.0, 0.11, 0.01, 0.21, 0.37, 0.55, 0.22, 0.14, 0.09, 0.93, 0.45, 0.23, 0.07, 0.13, 0.14, 0.07, 0.04], "other_optical_frequencies_cm-1": [53, 56, 65, 67, 67, 82, 83, 95, 95, 97, 101, 102, 115, 119, 122, 127, 142, 142, 147, 151, 158, 171, 190, 200, 204, 210, 250, 263, 272, 285, 287, 296, 296, 312, 317, 323, 336, 378, 387], "highest_polar_longitudinal_frequency_cm-1": 386}, "structure": {"cell": {"a": 11.55, "c": 10.15}, "sites": [["Ba", "4e", 0, 0, 0.3044], ["Ba", "8h", 0.1266, 0.2516, 0], ["Fe", "16i", 0.0636, 0.3452, 0.3703], ["S", "2a", 0, 0, 0], ["S", "4c", 0, 0.5, 0], ["S", "8h", 0.3065, 0.6105, 0], ["S", "16i", 0.078, 0.7233, 0.2304]], "relaxed_in": "r²SCAN", "starting_structure": "a measured one from the Crystallography Open Database"}, "ground_state": {"method": "r²SCAN", "program": "dft", "energy_above_hull_meV_per_atom": 14, "magnetic_order": "antiferromagnetic"}, "notes_on_the_results": {"notes": ["Those differ slightly, which adds to the error of any difference between the runs, and can by itself fail a check.", "Perturbation theory here doesn't take r²SCAN with spin, so the electronic permittivity is PBEsol+U's, on the same structure. HSE06 gave no electronic permittivity. One of its runs stopped before its end. So PBEsol stood in for HSE06, with a U of 3.5 eV on Fe. In our tests PBEsol+U's value was 8 to 34% above HSE06's in seven magnets, and 81% in one with a narrow gap, so it doesn't compare well with another crystal's in HSE06.", "Of the 8.55 that the ions add to the mean permittivity, 2.67 comes from the vibration at 94 cm⁻¹ (kinetic energy 55% Ba, 23% S and 22% Fe), 0.93 from that at 254 cm⁻¹ (73% S and 27% Fe) and 0.75 from that at 72 cm⁻¹ (77% Ba, 13% Fe and 11% S). The lowest vibration that adds 0.1 or more is at 71 cm⁻¹ (65% Ba, 20% Fe and 15% S), and adds 0.62. The polar vibrations' mean frequency, weighted by what each adds and taken over inverse squares, is 106 cm⁻¹.", "The lowest optical vibration's kinetic energy is 95% Ba, and the highest one's 71% S and 29% Fe.", "With so narrow a gap the electronic permittivity can be far off.", "Whether it has a gap depends on its magnetic state, since it is a metal in at least one other that was tried.", "The structure's symmetry forbids piezoelectricity.", "For comparison, the crystal was relaxed again and calculated wholly in PBEsol, with a U of 3.5 eV on Fe. Its volume there is 2.3% smaller, and its space group is P-1. Its gap on the k-mesh is then 0.94 eV. That gives a mean electronic permittivity of 9.78 and no firm static one, with the lowest vibration at 150i cm⁻¹. That relaxation, and any run in PBEsol with phonons or Berry phases, count in this record's times, but not in its values."]}, "run_times": {"this_property": ["r²SCAN finite-difference Γ-point phonons with their ground state (58 atoms, 36 k-points, spin-polarised): 3.9 h on 16 vCPUs (AMD EPYC).", "r²SCAN single point with Berry-phase polarisation, 10 runs (58 atoms, 4×4×4 k-mesh, spin-polarised): 84 s to 9.7 min each on 16 vCPUs, summing to 47 min.", "r²SCAN single point with Berry-phase polarisation, 18 runs (58 atoms, 4×4×4 k-mesh, spin-polarised): 3.2 to 12 min each on 32 vCPUs (Intel Xeon), summing to 98 min.", "HSE06 single point, unfinished (58 atoms, 8 k-points, spin-polarised): 5.0 h on 16 vCPUs (AMD EPYC).", "PBEsol+U single point (58 atoms, 8 k-points, spin-polarised): 76 s on 16 vCPUs (AMD EPYC).", "PBEsol+U search for the lowest filling of the orbitals, 2 runs (58 atoms, 2 k-points, spin-polarised, light settings): 3.0 to 6.7 min each on 16 vCPUs (AMD EPYC).", "PBEsol+U single point, 5 runs (58 atoms, spin-polarised): from 19 s (8 k-points) to 1.8 min (32 k-points) on 16 vCPUs (AMD EPYC), summing to 3.5 min.", "PBEsol+U single point with band energies, 5 runs (58 atoms, 36 k-points, spin-polarised): from 78 s (bands at 17 k-points) to 3.0 min (bands at 77 k-points) on 16 vCPUs (AMD EPYC), summing to 9.6 min.", "PBEsol+U DFPT permittivity and Born charges with their ground state (58 atoms, 36 k-points, spin-polarised): 11 h on 32 vCPUs (Intel Xeon).", "PBEsol+U relaxation, 4 runs (58 atoms, spin-polarised): from 91 s (16 k-points, 6 steps) to 3.3 min (3×3×3 k-mesh, 10 steps) on 16 vCPUs (AMD EPYC), summing to 8.7 min.", "PBEsol+U DFPT Γ-point phonons, permittivity and Born charges with their ground state (58 atoms, 16 k-points, further k-points of its own for the field's response, spin-polarised): 5.6 h on 16 vCPUs (Intel Xeon).", "Together these used 645 vCPU-hours."]}}